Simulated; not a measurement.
{"formula": "La5Ag2Sn", "space_group": "I4/mcm", "property": "orbital make-up of the electronic states", "method": {"name": "r²SCAN, with Löwdin's projections of the states", "program": "our DFT code", "known_error": "In our tests on 61 crystals, our DFT code and VASP agreed within 0.05 eV on a centre and 1 point on a share nine times in ten, but another choice of orbitals often changes a share by 10 to 60% of itself, and typically moves a centre by 0.1 eV, or by 0.3 for an early metal's d and 0.7 for a metal's p."}, "notes": ["Our DFT code projects the states on free atoms' orbitals, made orthogonal by Löwdin's method, and our own script averages over energy, so counts and shares are approximate.", "A shell's centre is the mean energy of the middle 80% of its filled states, over all its element's atoms, and its marks are the means around their 10% and 90% points. Its count includes its share of the bonds, so a formally empty shell has one too.", "Energies are from the Fermi level, and states are counted down to −12 eV, or −17 for La 5d, Sn 5s and Sn 5p. A shell may have gaps between its marks, so its centre is a mean and needn't be a level. Weight in a distant band can pull a mark far out, and the centre too.", "Densities of states are of both spins, and are converged to about 5%, except beside narrow peaks and in dips. Those at the Fermi level are averaged over about 0.1 eV, so beside a steep edge they take in its tail.", "The rest of the states lies in shells that aren't named, such as most elements' outer s, or in no orbital, as between the atoms. Most metals' empty p shells aren't projected on, so their neighbours' counts and shares take in part of that weight.", "The d shell of La is wide enough to take in part of the neighbours' states, so its weight in the filled states and at the Fermi level can be too high.", "The f shell of La is empty in the free atom, so its count is mixed in from other states, and its weight in the filled states and at the Fermi level depends much on the projection.", "These states are calculated without spin–orbit coupling, which would split Sn 5p."], "caution": "The crystal's structure or ground state is in some doubt; see the notes after the results.", "values": {"filled_shells": {"La 5d": {"electrons_per_atom": 2.2, "centre_eV": -1.34, "lower_mark_eV": -4.2, "upper_mark_eV": -0.2}, "La 4f": {"electrons_per_atom": 0.1, "centre_eV": -1.09, "lower_mark_eV": -4.3, "upper_mark_eV": -0.1}, "Ag 4d": {"electrons_per_atom": 9.7, "centre_eV": -5.18, "lower_mark_eV": -5.5, "upper_mark_eV": -4.9}, "Sn 5s": {"electrons_per_atom": 1.4, "centre_eV": -7.13, "lower_mark_eV": -7.3, "upper_mark_eV": -6.3}, "Sn 5p": {"electrons_per_atom": 3.0, "centre_eV": -1.8, "lower_mark_eV": -2.5, "upper_mark_eV": -0.7}}, "states_at_the_fermi_level_per_eV_per_atom": 1.0, "mean_states_per_eV_per_atom_in_ranges_from_the_fermi_level": {"−1.5 to 0 eV": 0.78, "−0.3 to 0 eV": 0.91, "0 to 0.3 eV": 1.25, "0 to 1.5 eV": 1.51}, "shares_at_the_fermi_level_percent": {"La 5d": 75, "La 4f": 7, "Sn 5p": 3, "Ag 4d": 2, "the rest": 13}, "states_at_the_fermi_level_per_eV_per_atom_of_its_element": {"La 5d": 1.21, "La 4f": 0.11, "Ag 4d": 0.068, "Sn 5s": 0.036, "Sn 5p": 0.25}}, "structure": {"cell": {"a": 8.547, "c": 13.738}, "sites": [["La", "4c", 0, 0, 0], ["La", "16l", 0.1594, 0.6594, 0.1493], ["Ag", "8h", 0.3713, 0.8713, 0], ["Sn", "4a", 0, 0, 0.25]], "relaxed_in": "r²SCAN", "starting_structure": "a calculated one from the Alexandria database"}, "ground_state": {"method": "r²SCAN", "program": "our DFT code", "energy_above_hull_meV_per_atom": 12, "magnetic_order": "ferromagnetic"}, "notes_on_the_results": {"notes": ["Within 1.5 eV of the Fermi level the density of states, per eV and atom and averaged over about 0.1 eV, is highest (3.07) at the upper end of that range. Within 1.5 eV of the Fermi level it is lowest (0.27) at −1.40 eV.", "The remaining notes are on the crystal's structure and ground state.", "DFT often gives a metal weak moments that the real one lacks, so this one's may not be real."]}, "run_times": {"this_property": ["Our DFT code, r²SCAN single point with density of states (16 atoms, 5×5×5 k-mesh, 10×10×10 k-mesh for the density of states, spin-polarised): 90 s on 16 vCPUs (AMD EPYC)."]}}